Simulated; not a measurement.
{"material": "amorphous Al₅₁Si₃₆B₁₃ oxide", "family": "silicate glasses and oxynitrides", "design": {"base": "Al", "second": "Si", "second_percent": 36, "third": "B", "third_percent": 13, "fourth": null, "fourth_percent": 0, "nitrogen": 0}, "nominal_atomic_percent": {"Al": 19.03, "B": 4.85, "O": 62.69, "Si": 13.43}, "method": "One cell of this glass, which learned potentials quenched from the melt and DFT then relaxed. One cell's values scatter about the glass's. Springs kept the hot anions from pairing. So fast a quench leaves more disorder than a real glass has, and the composition may really crystallise or unmix. VASP then calculated the cells in r²SCAN+rVV10 at one k-point, without spin. A cell counts as relaxed if no force is over 0.15 eV/Å. A learned potential proposes how the ions follow a strain or a field, and directions in which it slides are pinned. That can leave one cell's modulus a fifth too high. The moduli are Voigt's averages, an upper bound. Neighbours are counted within 1.32 times the cation's usual distance to its three nearest anions, and their means are over the cations. The mean bond length averages each kind of bond's median. The formation energy is from the elements' crystals and molecules, whose runs had their own cutoff and k-meshes, with no correction. The electrons' responses are plain r²SCAN's. The spectrum is of independent electrons on a finer mesh, with the empty bands raised by HSE06's shift. Tauc's line is fitted where α is 30,000 to 200,000 per cm, and no gap is given where it ends well below the cells' lowest transitions. The index is at 633 nm, from ε∞ in a finite field, with that spectrum's dispersion.", "check_against_measurements": {"summary": "Against measurements on dense films and bulk glasses of oxides and oxynitrides, this method's mean error, and its root-mean-square error in a change, were: density 1% low and 5% (45 cases); Young's modulus 18% low and 21% (29 cases); index 1% high and 3% (34 cases); dielectric constant κ 3% low and 37% (76 cases); Tauc gap 13% low and 23% (31 cases, and 1 with no value). Over amorphous materials of all sorts, they were 1% high and 2% for 50 bond lengths, and 1% high and 13% for 53 coordination numbers. No formation energy or thermal conductivity was compared.", "properties": {"density": {"bar": "met", "least_change_taken_as_resolved": "12%"}, "Young's modulus": {"bar": "missed, with an error in a change of 21% (23% among films), against a bar of 11% and 64% for predicting no change", "least_change_taken_as_resolved": "26%"}, "refractive index": {"bar": "missed, with an error in a change of 4.1% among films, against a bar of 3.5% and 19% for predicting no change", "least_change_taken_as_resolved": "7%"}, "dielectric constant κ": {"bar": "missed, with an error in a change of 37% (45% among films), against a bar of 15% and 90% for predicting no change", "least_change_taken_as_resolved": "57%"}, "Tauc gap": {"bar": "missed, with an error in a change of 23%, against a bar of 9% and 39% for predicting no change", "least_change_taken_as_resolved": "26%"}, "mean bond length": {"bar": "missed, with an error in a change of 2.7% among films, against a bar of 2% and 22% for predicting no change", "least_change_taken_as_resolved": "4%"}, "mean coordination number": {"bar": "missed, with an error in a change of 13% (15% among films), against a bar of 10% and 69% for predicting no change", "least_change_taken_as_resolved": "17%"}}}, "atoms_in_the_cell": {"Al": 20, "B": 4, "O": 64, "Si": 14}, "density_g_per_cm3": 2.75, "youngs_modulus_gpa": 95.557, "mean_coordination": 4.211, "mean_bond_length_angstrom": 1.719, "formation_energy_ev_per_atom": -3.007, "bulk_modulus_gpa": 73.855, "shear_modulus_gpa": 37.2, "failures": [], "structure_from_the_learned_potential": {"cubic_cell_side_angstrom": 10.669, "positions_angstrom": {"Al": [[7.284, 4.379, 10.501], [2.958, 8.518, 4.281], [2.326, 4.919, 1.072], [8.213, 9.587, 5.986], [5.926, 8.366, 2.174], [8.95, 4.02, 8.118], [0.454, 1.346, 10.368], [10.162, 3.556, 0.725], [5.226, 2.339, 5.182], [1.58, 4.184, 8.895], [4.454, 5.703, 9.71], [7.303, 4.675, 5.388], [5.347, 10.419, 9.816], [0.367, 5.037, 3.239], [4.772, 9.5, 7.157], [9.213, 0.871, 2.333], [9.985, 9.673, 8.741], [3.18, 6.76, 6.947], [3.005, 1.195, 7.951], [4.08, 5.25, 4.798]], "B": [[3.336, 3.418, 6.895], [9.46, 6.323, 9.938], [9.168, 8.219, 10.665], [7.23, 10.333, 0.729]], "O": [[2.206, 1.732, 3.481], [2.681, 8.998, 0.247], [3.396, 6.867, 5.172], [9.025, 8.459, 5.038], [4.464, 7.086, 0.069], [6.76, 6.857, 2.059], [10.028, 9.206, 10.425], [2.255, 0.289, 6.711], [6.956, 2.815, 5.558], [4.157, 0.516, 0.169], [8.759, 5.186, 9.679], [1.593, 8.687, 5.405], [8.253, 10.319, 1.528], [4.481, 0.259, 8.262], [8.543, 0.554, 5.539], [2.333, 9.756, 3.152], [7.053, 4.44, 3.412], [10.102, 6.948, 8.891], [4.204, 3.382, 4.211], [8.467, 9.249, 7.815], [4.161, 8.226, 2.418], [0.616, 9.212, 7.791], [1.57, 0.605, 1.156], [5.974, 4.601, 0.99], [4.245, 9.395, 5.25], [6.4, 9.65, 6.163], [3.221, 8.559, 7.433], [8.113, 2.945, 9.51], [8.017, 2.002, 2.895], [3.215, 4.614, 6.335], [4.572, 6.244, 7.965], [2.313, 6.603, 1.481], [1.841, 6.202, 7.977], [1.916, 0.635, 9.472], [7.354, 1.215, 7.737], [9.237, 2.763, 6.923], [10.596, 0.356, 3.2], [4.753, 5.637, 3.225], [9.963, 1.815, 0.975], [7.57, 4.7, 7.253], [10.494, 6.692, 6.269], [0.008, 4.639, 8.024], [9.477, 6.957, 0.475], [10.557, 6.62, 3.694], [9.673, 0.775, 9.17], [7.089, 0.519, 10.183], [2.867, 4.837, 10.004], [2.492, 2.983, 7.959], [5.463, 0.862, 4.418], [5.84, 9.062, 8.696], [8.383, 5.924, 5.028], [1.931, 4.442, 3.835], [7.026, 7.041, 7.717], [0.591, 3.122, 9.995], [6.103, 9.566, 0.771], [8.501, 4.039, 1.22], [4.217, 2.397, 6.653], [6.444, 9.235, 3.564], [6.038, 4.93, 9.193], [7.881, 8.224, 10.074], [5.695, 5.278, 5.941], [3.116, 3.521, 1.724], [9.723, 3.89, 3.496], [0.587, 4.682, 1.455]], "Si": [[1.485, 0.388, 2.896], [5.655, 9.991, 4.687], [9.581, 6.967, 4.92], [3.357, 7.731, 1.074], [8.075, 1.834, 6.351], [1.842, 9.41, 6.782], [2.839, 3.203, 3.266], [6.171, 5.624, 7.589], [8.323, 3.554, 2.811], [0.262, 6.242, 7.681], [6.074, 5.442, 2.381], [2.687, 10.602, 0.145], [7.29, 8.342, 8.582], [8.11, 1.364, 9.148]]}}, "structure_relaxed_by_dft": {"cubic_cell_side_angstrom": 10.649, "positions_angstrom": {"Al": [[7.263, 4.348, 10.481], [2.969, 8.491, 4.259], [2.308, 4.902, 1.069], [8.207, 9.583, 5.979], [5.911, 8.345, 2.168], [8.942, 4.017, 8.112], [0.441, 1.332, 10.35], [10.127, 3.543, 0.708], [5.239, 2.352, 5.173], [1.57, 4.17, 8.878], [4.449, 5.676, 9.694], [7.301, 4.691, 5.366], [5.325, 10.408, 9.802], [0.346, 5.013, 3.241], [4.769, 9.485, 7.149], [9.185, 0.852, 2.329], [9.982, 9.649, 8.721], [3.179, 6.741, 6.933], [2.982, 1.194, 7.936], [4.089, 5.245, 4.79]], "B": [[3.338, 3.425, 6.883], [9.435, 6.313, 9.926], [9.181, 8.228, 0.02], [7.207, 10.299, 0.724]], "O": [[2.207, 1.721, 3.48], [2.697, 8.982, 0.244], [3.405, 6.858, 5.162], [9.046, 8.484, 5.024], [4.467, 7.056, 0.079], [6.754, 6.841, 2.049], [10.057, 9.198, 10.408], [2.246, 0.295, 6.683], [6.968, 2.83, 5.541], [4.149, 0.541, 0.179], [8.742, 5.165, 9.68], [1.596, 8.659, 5.377], [8.245, 10.278, 1.506], [4.462, 0.267, 8.25], [8.535, 0.563, 5.516], [2.331, 9.73, 3.14], [7.022, 4.424, 3.407], [10.051, 6.943, 8.859], [4.196, 3.383, 4.209], [8.457, 9.242, 7.8], [4.148, 8.2, 2.431], [0.62, 9.181, 7.763], [1.558, 0.603, 1.156], [5.95, 4.586, 0.979], [4.246, 9.375, 5.241], [6.399, 9.628, 6.155], [3.22, 8.545, 7.415], [8.092, 2.935, 9.495], [7.982, 1.974, 2.892], [3.209, 4.627, 6.328], [4.569, 6.235, 7.958], [2.299, 6.584, 1.482], [1.835, 6.205, 7.959], [1.906, 0.63, 9.45], [7.33, 1.219, 7.71], [9.243, 2.749, 6.935], [10.567, 0.35, 3.201], [4.73, 5.625, 3.206], [9.931, 1.805, 0.975], [7.583, 4.708, 7.226], [10.458, 6.651, 6.241], [0.009, 4.638, 8.021], [9.469, 6.95, 0.481], [10.536, 6.607, 3.668], [9.644, 0.765, 9.151], [7.064, 0.512, 10.159], [2.855, 4.823, 9.983], [2.482, 2.976, 7.934], [5.466, 0.867, 4.428], [5.832, 9.055, 8.685], [8.324, 5.979, 4.983], [1.909, 4.422, 3.835], [7.026, 7.026, 7.731], [0.577, 3.107, 9.97], [6.069, 9.543, 0.773], [8.472, 4.014, 1.227], [4.235, 2.415, 6.645], [6.441, 9.214, 3.552], [6.026, 4.893, 9.167], [7.887, 8.25, 10.071], [5.686, 5.267, 5.927], [3.11, 3.512, 1.721], [9.678, 3.876, 3.527], [0.572, 4.653, 1.462]], "Si": [[1.476, 0.381, 2.894], [5.653, 9.972, 4.677], [9.564, 6.979, 4.891], [3.351, 7.708, 1.075], [8.076, 1.841, 6.335], [1.844, 9.39, 6.752], [2.831, 3.193, 3.267], [6.166, 5.612, 7.577], [8.291, 3.528, 2.815], [0.257, 6.243, 7.661], [6.057, 5.429, 2.371], [2.683, 10.589, 0.149], [7.284, 8.337, 8.579], [8.085, 1.354, 9.126]]}}, "run_times": ["melt and quench on the learned potential PET-MAD-S 1.6 (with VASP's single points, to correct its pressure), 6 runs (99 to 102 atoms): 13,085 to 13,362 s each on 4 vCPUs (AMD EPYC).", "r²SCAN+rVV10 relaxation in VASP, 6 runs (99 to 102 atoms): 189 to 662 s each on 16 vCPUs (AMD EPYC, Intel Xeon).", "r²SCAN response to a field in VASP, 4 runs (99 to 102 atoms): 517 to 1,434 s each on 16 vCPUs (AMD EPYC, Intel Xeon).", "r²SCAN+rVV10 force constants in VASP, 4 runs (99 to 102 atoms): 348 to 772 s each on 16 vCPUs (AMD EPYC, Intel Xeon).", "r²SCAN+rVV10 elastic constants in VASP, 6 runs (99 to 102 atoms): 638 to 885 s each on 16 vCPUs (AMD EPYC, Intel Xeon).", "HSE06 levels in VASP, 4 runs (99 to 102 atoms): 120 to 192 s each on 16 vCPUs (AMD EPYC).", "r²SCAN optical spectrum in VASP, 4 runs (99 to 102 atoms): 402 to 1,094 s each on 16 vCPUs (AMD EPYC, Intel Xeon).", "r²SCAN response to a field in VASP (again, by damped steps, as the Born charges had missed their sum rule), 2 runs (99 to 102 atoms): 1,635 to 2,308 s each on 16 vCPUs (AMD EPYC)."]}